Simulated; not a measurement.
{"formula": "Cu2WO5", "space_group": "C2/m", "property": "electric field gradients and quadrupole couplings", "method": {"name": "r²SCAN", "program": "dft", "known_error": "In our tests on 74 crystals, none a known magnet or with a U, 83 quadrupole couplings lay typically 10% from the measured ones, but small ones can be far off, and in four salts with nearly degenerate d orbitals Fe's Mössbauer splittings were mostly 1.6 to 3 times too large."}, "notes": ["The gradients are for atoms at rest. Vzz is the tensor's principal value of largest size. A coupling is the size of eQVzz/h, for the isotope's tabulated quadrupole moment Q (Stone, IAEA, INDC(NDS)-0833, 2021). A site's number counts its element's sites in the structure's order.", "Spin–orbit coupling is left out, which can move the gradients at and beside W. In our tests it moved some heavy elements' by next to nothing, and Bi's in Bi₂Se₃ by over half.", "We haven't compared a gradient at W with measurement, so the known error doesn't cover it.", "The gradients are those of the magnetic state, whose order, uneven filling of the orbitals or slight distortion can give a site a gradient or an asymmetry that the structure's symmetry forbids. Where it makes a site's atoms differ, the largest is given. An NQR line leaves out the hyperfine field of that order, which would split it.", "The remaining notes are on the crystal's structure and ground state.", "r²SCAN can choose the wrong magnetic order, or give one to a crystal that really has none."], "caution": "Some of these results are doubtful; see the notes after them.", "values": {"sites": {"Cu1": {"Vzz_1e21_V_per_m2": -13.0, "asymmetry": 0.42, "Vzz_axis": "at 85° to its shortest bond (to O)", "isotope": "63Cu", "quadrupole_coupling_size_MHz": 69.3, "highest_NQR_line_MHz": 35.7}, "Cu2": {"Vzz_1e21_V_per_m2": 14.1, "asymmetry": 0.66, "Vzz_axis": "towards a neighbouring O", "isotope": "63Cu", "quadrupole_coupling_size_MHz": 74.9, "highest_NQR_line_MHz": 40.1}, "W": {"Vzz_1e21_V_per_m2": -7.8, "asymmetry": 0.23}, "O1": {"Vzz_1e21_V_per_m2": -2.83, "asymmetry": 0.64, "isotope": "17O", "quadrupole_coupling_size_MHz": 1.75, "highest_NQR_line_MHz": 0.491}, "O2": {"Vzz_1e21_V_per_m2": 4.65, "asymmetry": 0.27, "isotope": "17O", "quadrupole_coupling_size_MHz": 2.88, "highest_NQR_line_MHz": 0.852}, "O3": {"Vzz_1e21_V_per_m2": -2.1, "asymmetry": 0.25, "isotope": "17O", "quadrupole_coupling_size_MHz": 1.3, "highest_NQR_line_MHz": 0.384}, "O4": {"Vzz_1e21_V_per_m2": -3.46, "asymmetry": 0.81, "isotope": "17O", "quadrupole_coupling_size_MHz": 2.14, "highest_NQR_line_MHz": 0.584}}}, "structure": {"cell": {"a": 9.528, "b": 6.509, "c": 8.098, "beta": 121.19}, "sites": [["Cu", "4e", 0.25, 0.25, 0], ["Cu", "4i", 0.0577, 0, 0.198], ["W", "4i", 0.4089, 0, 0.6898], ["O", "4i", 0.1545, 0, 0.034], ["O", "4i", 0.2571, 0, 0.4403], ["O", "4i", 0.3198, 0, 0.8324], ["O", "8j", 0.0364, 0.275, 0.7511]], "relaxed_in": "r²SCAN", "starting_structure": "a calculated one from the Open Quantum Materials Database"}, "ground_state": {"method": "r²SCAN", "program": "dft", "energy_above_hull_meV_per_atom": 69, "magnetic_order": "antiferromagnetic"}, "notes_on_the_results": {"notes": ["By Löwdin's projections, Cu1's d orbitals hold 9.28 electrons, and dxy + dx²−y² − (dxz + dyz)/2 − dz² is −0.57, with z along the axis of Vzz; Cu2's d orbitals hold 9.29 electrons, and dxy + dx²−y² − (dxz + dyz)/2 − dz² is +0.55, with z along the axis of Vzz. These counts move charge from anions to cations, so they compare only between sites with like neighbours, and to about 0.03 electron. A positive imbalance makes Vzz more positive, but uneven p orbitals, which aren't counted, often outweigh it.", "Where the asymmetry is near 1, Vzz's sign and axis say little.", "The remaining notes are on the crystal's structure and ground state.", "In its magnetic order, a distortion shifts atoms by up to 0.02 Å, which is averaged out in the structure that is given.", "Without a U, the gap in r²SCAN of a compound with moments on an open d shell can be several times too narrow."]}, "run_times": {"this_property": ["r²SCAN single point with electric field gradients (32 atoms, 96 k-points, spin-polarised): 38 s on 16 vCPUs (AMD EPYC).", "r²SCAN single point (32 atoms, 96 k-points, spin-polarised): 73 s on 16 vCPUs (AMD EPYC).", "Together these used 30 vCPU-minutes."]}}